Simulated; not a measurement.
{"formula": "Tl3Er3PaS8", "space_group": "R-3m", "property": "refractive index and optical absorption", "method": {"name": "r²SCAN+rVV10 by independent particles, moved to HSE06's gap, without excitons, local fields, phonons or spin–orbit coupling", "program": "our DFT code", "known_error": "We have no test on magnets or with 4f electrons held in the core, and in our tests on 54 other crystals with direct gaps over 1.2 eV, it missed the refractive index measured below the gap by 3% on average."}, "notes": ["Spin–orbit coupling, which is left out, splits a partly filled f shell, and may change the gap and this spectrum markedly.", "The onsets share the error of HSE06's gap. We have no test on such magnets, and in our tests on four magnetic dioxides of actinides HSE06 missed the measured gap by 0.3 eV on average.", "The remaining notes are on the crystal's structure and ground state.", "Few compounds of Pa have been made, so a missing competing phase is likelier than usual.", "Er is calculated as trivalent, with its 4f electrons held in the core, so their moment and levels are left out. Its PAW file is pslibrary's, regenerated with an added f projector that was set by agreement with VASP.", "A partly filled 5f shell has several states in r²SCAN, and a calculation can end in one that is up to 0.1 eV per atom above the lowest, with another gap and another ranking of the magnetic orders.", "r²SCAN puts the filled 5f levels of protactinium too high and the empty ones too low, so the real gap may be much wider than r²SCAN's.", "With spin–orbit coupling a gap in r²SCAN+rVV10 is usually too narrow, so it needn't be nearer the real one than the gap without.", "The ground state's values with spin–orbit coupling are our DFT code's without it, plus the changes that VASP finds in r²SCAN, since our DFT code can't add it with our PAW files that hold 4f electrons in the core.", "r²SCAN+rVV10 can choose the wrong magnetic order, or give one to a crystal that really has none."], "caution": "Some of these results are doubtful; see the notes after them.", "values": {"refractive_index_at_long_wavelengths": 2.38, "electronic_permittivity": 5.68, "refractive_index_at_589_nm": 2.56, "refractive_index_at_589_nm_by_polarisation": {"across c": 2.57, "along c": 2.54}, "birefringence_at_long_wavelengths": 0.016, "birefringence_at_589_nm": 0.042, "abbe_number": null, "onset_of_direct_absorption_at_1_per_μm_eV": 2.0, "onset_above_band_gap_eV": 0.18, "onset_of_direct_absorption_at_10_per_μm_eV": 4.48, "direct_absorption_at_589_nm_per_μm": 1.5, "efficiency_of_an_ideal_solar_cell_0.5_μm_thick_by_direct_absorption_percent": 18.1}, "structure": {"cell": {"a": 7.925, "c": 22.419}, "sites": [["Tl", "9d", 0.5, 0, 0.5], ["Er", "9e", 0.5, 0, 0], ["Pa", "3a", 0, 0, 0], ["S", "6c", 0, 0, 0.2681], ["S", "18h", 0.1676, 0.8324, 0.0658]], "relaxed_in": "r²SCAN+rVV10", "starting_structure": "a calculated one from the Alexandria database"}, "ground_state": {"method": "r²SCAN+rVV10", "program": "our DFT code", "energy_above_hull_meV_per_atom": 32, "magnetic_order_without_4f_moments": "antiferromagnetic", "kind_of_order_is_decided_in_this_method": false}, "notes_on_the_results": {"notes": ["Every transition is moved up by 1.19 eV, which makes the least direct gap 1.84 eV, as in HSE06. The band gap in HSE06 is 1.81 eV, and without phonons nothing is absorbed between the two.", "The transition across r²SCAN+rVV10's least direct gap is forbidden or nearly so: its Kane energy 2|p|²/m is under 0.01 eV. The first transition at that point whose mean Kane energy is 1 eV or more lies 3.03 eV higher.", "Some polarisation reaches 1 per μm at 1.95 eV, and at 2.13 eV all of them do, a spread of 0.18 eV. By axis, it is first reached at 2.02 eV across c and 1.96 eV along c.", "Up to 9 eV, the mean ε₂, smoothed by 0.1 eV, has peaks of 0.72 at 2.3 eV and 11 at 6.4 eV.", "Light of 589 nm lies above the direct gap, so the index there is the real part of a complex one, which we haven't tested and which can change fast with the wavelength. The mean index doesn't rise from 656 nm to 486, where it is 2.54 and 2.50, so it has no Abbe number.", "Sunlight (AM1.5G) offers 19.3 mA/cm² above the band gap of 1.81 eV, of which a film 500 nm thick on a mirror, with no reflection at its front, absorbs 13.1. With only the radiative loss of a perfect absorber with that gap, a film's efficiency would be 18.1%. That is as uncertain as the absorption near the edge.", "The shift exceeds the gap that it corrects, so the strength of the absorption near the edge is uncertain. Where that absorption is strong, the index is uncertain too, even at long wavelengths. In a magnet one shift for all transitions is crude, and those within an ion's own shell, which colour many such crystals, are missing. With Tl and Pa, spin–orbit coupling could lower the edge by anything from almost nothing to about 1.2 eV, and no value from this spectrum is corrected for that. If p, d or f levels of Tl and Pa form a band edge, spin–orbit coupling mixes them, which can brighten a weak or forbidden transition, though not one that parity forbids, and can shrink the spread between polarisations. The 4f electrons of Er are held in the core, so every transition from or to them is missing, and the real crystal can absorb light below these onsets. r²SCAN+rVV10 misplaces the f levels of Pa, so the transitions from or to them are unreliable.", "The order of its spins splits polarisations that the given structure makes alike, so the spread of the onsets is unsure, and the birefringence may owe something to that order.", "Spin–orbit coupling, which is left out, may take much of so narrow a gap or invert it, which would make this spectrum's edge false.", "The remaining notes are on the crystal's structure and ground state.", "The ground state's moments on protactinium are the spins alone, without the orbital moments that spin–orbit coupling brings. The real moments on protactinium, and their order, may be quite different, or they may vanish.", "The magnetic order is undecided, since the lowest states are too close to rank with confidence.", "The ground state's band edges weren't searched for again with spin–orbit coupling, so its gap with that may be too wide."]}, "run_times": {"this_property": ["Our DFT code, HSE06 single point with band energies, 2 runs (30 atoms, 15 k-points, bands at 5 k-points, spin-polarised): 17 to 22 min each on 32 vCPUs (Intel Xeon).", "Our DFT code, PBEsol+U single point, 2 runs (30 atoms, 4 k-points, spin-polarised): 34 to 52 s each on 4 vCPUs (Intel Xeon).", "Our DFT code, PBEsol+U search for the lowest filling of the orbitals (30 atoms, 4 k-points, spin-polarised, light settings): 14 min on 4 vCPUs (Intel Xeon).", "Our DFT code, r²SCAN+rVV10 single point with independent-particle optics, 2 runs (30 atoms, 64 k-points, spin-polarised): 60 s (1 k-point for the optics, 100 empty bands) and 69 min (199 empty bands, k·p interpolation between the k-points) on 16 vCPUs.", "Together these used 41 vCPU-hours."]}}